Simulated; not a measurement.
{"formula": "RbIn3Br6", "space_group": "P2_1/c", "property": "relaxed structure and formation energy", "method": {"name": "r²SCAN+rVV10", "program": "dft"}, "notes": ["A learned potential took the relaxation's first steps, and DFT finished it. No distortion of lower symmetry was looked for, except any that an order of spins or orbitals brings, so the crystal may be unstable against one.", "The hull is built from a list of measured and predicted phases of these elements, in the same method. Most of those were relaxed by a learned potential and then loosely by DFT, which in a few left the potential's cell as it was.", "A label such as In1 counts that element's sites, in the structure's order.", "The formation energy is relative to bcc Rb, fcc In and solid Br₂.", "Our list of phases has no other structure of this formula, so none was compared.", "The gap of a halide in r²SCAN+rVV10 is typically 25 to 35% too narrow, by our tests."], "structure": {"cell": {"a": 7.177, "b": 8.88, "c": 12.249, "beta": 119.17}, "sites": [["Rb", "2a", 0, 0, 0], ["In", "2d", 0.5, 0, 0.5], ["In", "4e", 0.1926, 0.0771, 0.7353], ["Br", "4e", 0.1507, 0.1515, 0.4704], ["Br", "4e", 0.2674, 0.7504, 0.9035], ["Br", "4e", 0.4259, 0.0918, 0.2734]], "relaxed_in": "r²SCAN+rVV10", "before_relaxation": {"source": "a calculated one from the Alexandria database", "space_group": "P2_1/c", "cell": {"a": 7.552, "b": 8.969, "c": 13.161, "beta": 121.28}, "sites": [["Rb", "2a", 0, 0, 0], ["In", "2d", 0.5, 0, 0.5], ["In", "4e", 0.197, 0.0609, 0.7209], ["Br", "4e", 0.1671, 0.1566, 0.4762], ["Br", "4e", 0.2514, 0.7426, 0.9008], ["Br", "4e", 0.411, 0.0943, 0.2817]]}}, "values": {"formation_energy_eV_per_atom": -1.086, "energy_above_hull_meV_per_atom": 40, "cohesive_energy_eV_per_atom": 2.85, "band_gap_eV": 2.26, "gap_is_direct": false, "least_direct_gap_eV": 2.38, "density_g_per_cm3": 4.43, "volume_Å3_per_atom": 34.08, "magnetic_order": "none", "dimensions_of_bonding": 3, "is_polar": false, "nearest_neighbours_Å": {"In–Br": 2.68, "Rb–Br": 3.35}, "neighbours": {"Rb": "6 Br (2 at 3.35, 2 at 3.36 and 2 at 3.49 Å)", "In1": "6 Br (2 at 2.68, 2 at 2.69 and 2 at 2.71 Å) [InBr₆ octahedron]", "In2": "6 Br at 3.17 to 3.45 Å [1 more Br at 3.88 Å]", "Br1": "3 In (1 at 2.71, 1 at 3.18 and 1 at 3.24 Å) and 1 Rb at 3.36 Å", "Br2": "3 In (1 at 2.68, 1 at 3.27 and 1 at 3.45 Å) and 1 Rb at 3.49 Å", "Br3": "3 In (1 at 2.69, 1 at 3.17 and 1 at 3.30 Å) and 1 Rb at 3.35 Å"}, "lowest_mixture_of_other_formulas": [{"formula": "RbInBr3", "space_group": "P-3", "share_of_atoms": 0.5, "formation_energy_eV_per_atom": -1.4, "structure_is_by_analogy": true}, {"formula": "In7Br9", "space_group": "Pa-3", "share_of_atoms": 0.4, "formation_energy_eV_per_atom": -0.812, "structure_is_from": "the Materials Project"}, {"formula": "InBr3", "space_group": "C2/m", "share_of_atoms": 0.1, "formation_energy_eV_per_atom": -1.007, "structure_is_from": "the Materials Project"}], "energy_above_that_mixture_meV_per_atom": 40}, "notes_on_the_results": {"notes": ["Through its 6 Br, In1 shares edges with 4 In, and corners with 4 In (In–Br–In 104 to 147°). Through its 6 Br, In2 shares edges with 3 In, and corners with 6 In (In–Br–In 104 to 147°). That count leaves out Rb.", "No moments survive from a start with parallel spins.", "The band gap is indirect, from a point near k = (0.17, 0, 0.2) to the zone-boundary point k = (0.5, 0.5, −0.5). The least direct gap lies at a point near k = (0.2, 0, 0.24). Here k is in the reciprocal axes of the conventional cell."], "on_the_method": {"known_error": "On compounds with a large volume per atom in our tests, it missed measured formation enthalpies by 0.06 eV per atom and volumes by 1.7% on average. Its competing phases and elements may have used any of our builds. Put on one zero, their energies agreed within 0.13 meV per atom in nine of ten, but about one magnetic run in fifty ended in another state."}}, "run_times": {"relaxation_and_ground_state": ["The learned potential PET-MAD, first guess at the structure, which DFT may not use (20 atoms): 22 s on 4 vCPUs (AMD EPYC).", "r²SCAN+rVV10 single point (20 atoms, 16 k-points, spin-polarised): 10 s on 16 vCPUs (Intel Xeon).", "r²SCAN+rVV10 relaxation, 2 runs (20 atoms): 17 s (72 k-points, 2 steps) and 19 s (16 k-points, 7 steps) on 16 vCPUs (Intel Xeon).", "r²SCAN+rVV10 single point with band energies, 2 runs (20 atoms, 16 k-points): 14 s (bands at 22 k-points) and 25 s (bands at 70 k-points) on 16 vCPUs (Intel Xeon).", "Together these used 24 vCPU-minutes."]}}